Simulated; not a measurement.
{"step": "Al(CH3CH(CH2)CH3)3* → Al(CH3CH(CH2)CH3)2* + CH3CH(CH2)CH3*", "covered_by": "CH3CH(CH2)CH3*, 3 in the cell, or 1.6 a nm²", "abbreviations": {"CH3CH(CH2)CH3": "isobutyl, C4H9"}, "face": "θ-CuAl₂(001)", "about": "Part of a network of reactions for the thermal atomic layer deposition of CuAl2 on itself. The slab was cut from the crystal at rev-vdW-DF2's lattice (a = 6.044, c = 4.870 Å), and is 7.1 Å thick, with its lowest 55% of atoms held and Al outermost. In rev-vdW-DF2 it had the lowest surface energy of 29 endings of 9 low-index faces that aren't polar, each in its smallest cell, at chemical potentials midway between those of the film's equilibria with its two neighbouring solids. In rev-vdW-DF2's tests of this slab with Cl, CO and an adatom, a finer k-mesh than the energies' moved an energy of adsorption by up to 0.07 eV (5.8%), a wider cell (where the site was the same) by 0.02 eV (1.8%), and more held layers by 0.10 eV (8.0%), where the percentages are of those energies' mean size. The film is taken to be this form of the crystal, though it may grow in another, or be amorphous.", "method": "Plane-wave PAW DFT in our DFT code. rev-vdW-DF2 made the structures and vibrations, from starts that learned potentials proposed, and r²SCAN+rVV10, optB88-vdW and RPBE are single points on those structures. optB88-vdW is close kin to rev-vdW-DF2, so their agreement shows little. RPBE has no dispersion, so it binds large fragments too weakly, to the slab and to each other. A star marks what is adsorbed. Energies are electronic, with no zero-point energy unless they say so. PET-MAD ran with D3 dispersion. The slab is Al80Cu30, with its lowest 60 atoms held, in a cell of 1.83 nm² by 25 Å, with a dipole correction. Its k-mesh is 2×2 shifted for structures and 3×3 for energies, which are extrapolated from a Gaussian smearing of 0.2 eV. Each energy had a search for lower electronic states. rev-vdW-DF2's also tested for a magnet, and the other methods have spin only where it found one. In a bond or a structure the slab's atoms are marked (s) and the layer's (l), and z is from the slab's highest atom under the layer alone. Atoms count as bonded within 1.22 times the sum of their covalent radii plus 0.1 Å, and hollows of different stacking aren't told apart. Wavenumbers are with the slab held still, so by the reduced mass the stretch of a bond to one of its atoms is too low, by up to about half where that atom is much the lighter. The layer is held still too, so the stretch of a heavy atom's bond to one of its light atoms can be several times too low. The layer's copies are spectators, and whatever the equation names is added to them. Every structure has that same count, which stay whole on the slab but are arranged anew, and its energy is taken against the layer alone, as its own search arranged it, which needn't be the lowest way. What is added can squeeze the spectators into the rest of a small cell, which can cost more than on a wide face at this coverage. Only a metal atom that is added, bare or in a complex, may bond to spectators, and not if one of its ligands is their like. Any other bond to one counts as another species, and so as another step. Whether such a layer would form, or last at a process's temperature, isn't tested here. Each reactant and product is at its lowest found, in a cell of its own with the whole layer. But Al(CH3CH(CH2)CH3)3* was sought by landing the free molecule, so a lower form may lie behind a barrier. A path may pass through such a form, and the values still count from the given one.", "the_layer_alone_in_rev-vdW-DF2": {"copies_by_their_bonds": {"C to 1 Al": 3}}, "search": "The learned potential PET-MAD began 18 scans and 40 guesses with the bonds half made, tried tops in 80 further arrangements of the spectators, and refined the lowest. Another search began from a low pose of Al(CH3CH(CH2)CH3)3* that DFT had relaxed, and DFT also tried pulling that apart. DFT tried only the lowest few paths, and a lower one may exist. Moves between sites, of the spectators too, are taken to be faster than the step.", "known_errors": ["Against 15 barriers of small molecules on Ru, Rh, Ir and NiAl, derived from measurements (three are those of functionals that match molecular beams, one of them RPBE), the mean absolute error was 0.41 eV (46% of the mean size) in rev-vdW-DF2, 0.50 (55%) in r²SCAN+rVV10, 0.35 (39%) in optB88-vdW and 0.16 (18%) in RPBE. On average rev-vdW-DF2 put the 7 from the gas 0.56 eV (77%) too low, the 5 splittings on the surface 0.29 eV (31%) too low and the 3 recombinations 0.28 eV (22%) too high. In rev-vdW-DF2, 29 differences between them of over 0.2 eV (0.87 on average) were 58% off, and 86% had the right sign. So rev-vdW-DF2 missed our pass mark (0.2 eV and 25%, with differences under 50% off and 85% right in sign). RPBE met it. Trends between faces are barely tested. No measured case had a halogen, a precursor or a large ligand, or was on Mo or a silicide.", "In all 26 whole reactions that were checked against tabulated enthalpies (of metal halides, carbonyls and RuO₄), all four methods put the way from the gaseous precursor to the film too far uphill, by a mean 1.6 to 1.9 eV a molecule (47% to 57% of the mean size). Their spread doesn't show this error, and how it's shared among the steps is unknown.", "That check is of clean faces. Among spectators only two values were checked, water's binding among O on Ru and CO's barrier to burning among O on Rh (with 0.44 of a layer, against the measured 0.5), and the mean absolute error was 0.18 eV (20% of the mean size) in rev-vdW-DF2, 0.33 (37%) in r²SCAN+rVV10, 0.18 (21%) in optB88-vdW and 0.27 (30%) in RPBE. These are too few for a pass.", "A lower arrangement may exist. A fragment that is no step's reactant has seldom had such a start.", "Of 161 random states and tops on covered faces, a search twice as long from another seed found one lower by over 0.1 eV for 29 (18%), by 1.12 eV at most, and only a higher one for 25. It found one for 1 of the 2 that had none.", "In 14 random cases with no spin in the narrower cells, VASP's r²SCAN+rVV10 gave the saddles' heights over their two ends within 0.008 eV of this program's on average (1.0% of their mean size), and 0.04 eV at worst."], "outcome": "On the lowest proposed path DFT found no saddle, and its start relaxed straight to the products. The top is no stationary point: DFT relaxed it with its reacting coordinates held where PET-MAD's path was highest, and with springs on any other bond within the adsorbate that was about to part. Its distances from the slab were held too, as a first relaxation slid away from that point or was otherwise unsound.", "entrance": "PET-MAD pressed the molecule through the layer onto the slab and lifted it off in several ways, and DFT relaxed only the highest point of the lowest one or two, with the height of its centre held and springs that keep its bonds from stretching far, which can raise it. A point whose layer then moved by over 0.8 Å is passed over, so the easiest way in may be lower. It lay 6.5 Å from the slab, and at -0.06 eV against the free molecule in rev-vdW-DF2. So no clear barrier over the gas was seen, but the potential may hide one further in. The layer moved by up to 0.4 Å in that relaxation, so a point further in may lie higher.", "in_rev-vdW-DF2": {"apart": {"Al(CH3CH(CH2)CH3)3*": "Al to 2 Al; C to 1 Al"}, "along_the_path": {"top": {"eV_against_the_top_on_the_structures_mesh": 0.0, "parting_Al1–C15_Å": 2.54, "bonded": "Al to 4 Al and 1 Cu; C to 1 Al (×2)"}, "after": {"eV_against_the_top_on_the_structures_mesh": -0.19, "parting_Al1–C15_Å": 3.34, "bonded": "Al to 2 Al and 1 Cu; C to 1 Al"}}, "at_the_top": {"bonds_to_the_slab_Å": {"Al1–Cu(s)": [2.45], "Al1–Al(s)": [2.68, 2.77, 2.94, 3.12], "C2–Al(s)": [2.23], "C15–Al(s)": [2.07]}, "own_bonds_Å": {"Al1–C2": 2.14, "C2–C5": 1.55, "C5–C7": 1.53, "C5–C11": 1.53, "Al1–C15": 2.54, "C15–C18": 1.55, "C18–C20": 1.53, "C18–C24": 1.53, "Al1–C28": 2.0, "C28–C31": 1.54, "C31–C33": 1.53, "C31–C37": 1.53}, "bader_charge_e": -0.5, "bader_charges_e": {"Al1": 1.94, "C2": -0.89, "C5": 0.08, "C7": 0.02, "C11": 0.01, "C15": -0.75, "C18": 0.07, "C20": 0.02, "C24": 0.02, "C28": -0.66, "C31": 0.08, "C33": 0.01, "C37": 0.02}, "work_function_eV": {"the_layer_alone": 4.07, "with_it": 3.76}, "wavenumbers_cm-1": "34 51 57 75 76 78 89 94 99 99 113 128 148 163 168 203 216 219 235 247 249 259 263 274 306 311 353 368 382 392 398 409 417 498 525 528 574 616 638 791 805 809 885 893 893 921 928 930 936 936 942 988 995 1002 1044 1052 1060 1139 1140 1142 1157 1159 1162 1174 1185 1201 1281 1287 1289 1295 1296 1304 1340 1340 1345 1355 1357 1361 1364 1371 1374 1419 1424 1427 1430 1431 1434 1440 1442 1445 1446 1447 1452 2790 2794 2820 2872 2887 2892 2899 2908 2914 2915 2918 2923 2926 2932 2938 2971 2975 2976 2980 2984 2985 2990 2991 2998 2998 3005 3011", "to_the_nearest_spectators_Å": ["H6–H(l) 2.23", "H27–H(l) 2.37", "H14–C(l) 2.77"], "structure_Å": "Al1 0.00 0.00 1.14; C2 -0.80 -1.86 1.84; H3 -0.73 -2.84 1.31; H4 0.16 -1.93 2.39; C5 -1.97 -1.95 2.85; H6 -2.81 -1.34 2.48; C7 -1.57 -1.41 4.23; H8 -2.42 -1.44 4.92; H9 -0.76 -2.03 4.66; H10 -1.20 -0.37 4.19; C11 -2.47 -3.39 2.99; H12 -3.31 -3.45 3.69; H13 -2.81 -3.80 2.03; H14 -1.66 -4.04 3.37; C15 -2.08 1.29 1.81; H16 -2.99 0.67 1.76; H17 -1.46 0.78 2.57; C18 -2.44 2.65 2.46; H19 -2.93 3.29 1.69; C20 -1.22 3.41 2.96; H21 -1.49 4.41 3.32; H22 -0.74 2.86 3.80; H23 -0.46 3.53 2.17; C24 -3.47 2.45 3.58; H25 -4.40 2.00 3.19; H26 -3.07 1.78 4.36; H27 -3.73 3.41 4.06; C28 1.20 0.79 2.54; H29 0.63 0.80 3.49; H30 1.30 1.86 2.28; C31 2.60 0.21 2.82; H32 3.12 0.09 1.84; C33 2.53 -1.17 3.47; H34 2.13 -1.93 2.78; H35 3.54 -1.51 3.77; H36 1.90 -1.15 4.37; C37 3.43 1.18 3.66; H38 4.44 0.79 3.85; H39 3.54 2.15 3.15; H40 2.95 1.37 4.63; Cu(s) 0.07 0.17 -1.30; Al(s) -1.80 1.60 -0.22; Al(s) 1.62 2.05 -0.58; Al(s) -1.45 -1.73 -0.30; Al(s) 1.93 -1.46 -0.52; H(l) -5.00 -0.96 2.24; H(l) -4.89 5.39 3.49; C(l) 0.67 -5.52 3.11"}}, "notes": ["On the clean face's lowest proposed path DFT found no saddle, as it only falls towards the products, so there is no top to compare.", "In RPBE the reactant lies above the free molecule at this structure, so barriers and rates from that state mean little there."], "doubts": ["Some of these results are doubtful; see the notes after them."], "notes_on_the_results": {"doubts": ["In rev-vdW-DF2 1 of 5 starts of Al(CH3CH(CH2)CH3)3* didn't stay as they were. The lowest of those became Al(CH3CH(CH2)CH3)2* + CH3CH(CH2)CH3*, 0.10 eV above the given state, which may be short-lived.", "On PET-MAD 8 of 56 starts of Al(CH3CH(CH2)CH3)3* broke up, so it may split where it reaches the slab, as most of those starts put it in a ready hole in the layer. Its state is only the lowest that stayed whole."]}, "run_times": ["a search for a fragment's layers with the learned potential PET-MAD (266 atoms): 10,090 s on 16 vCPUs (AMD EPYC).", "anneals by molecular dynamics, and relaxations with a learned potential, and not DFT (149 atoms): 92 s on one shared H100.", "relaxations with a learned potential, and not DFT (149 atoms): 2 s on one shared H100.", "rev-vdW-DF2 relaxation of a slab in our DFT code, 5 runs (149 atoms): 176 to 1,263 s each on 16 vCPUs (AMD EPYC, Intel Xeon).", "rev-vdW-DF2 single point on a slab in our DFT code, with a search for lower electronic states, 4 runs (149 to 189 atoms): 40 to 726 s each on 16 vCPUs (AMD EPYC, Intel Xeon).", "a search for a fragment's poses with the learned potential PET-MAD (150 atoms): 2,524 s on 16 vCPUs (AMD EPYC).", "a search for a step's saddles with the learned potential PET-MAD, 3 runs (150 to 189 atoms): 2,842 to 4,571 s each on 16 vCPUs (AMD EPYC, Intel Xeon).", "a search for a fragment's poses among spectators with the learned potential PET-MAD (189 atoms): 4,348 s on 16 vCPUs (Intel Xeon).", "rev-vdW-DF2 search for a saddle and its ends in our DFT code, with the learned potential PET-MAD choosing the steps, 4 runs (189 atoms): 1,536 to 3,982 s each on 16 vCPUs (AMD EPYC, Intel Xeon).", "r²SCAN+rVV10 single point on a slab in our DFT code, with a search for lower electronic states, 2 runs (149 to 189 atoms): 265 to 568 s each on 16 vCPUs (AMD EPYC, Intel Xeon).", "optB88-vdW single point on a slab in our DFT code, with a search for lower electronic states, 2 runs (149 to 189 atoms): 81 to 354 s each on 16 vCPUs (AMD EPYC, Intel Xeon).", "RPBE single point on a slab in our DFT code, with a search for lower electronic states, 2 runs (149 to 189 atoms): 55 to 131 s each on 16 vCPUs (AMD EPYC, Intel Xeon).", "rev-vdW-DF2 relaxation of a held top in our DFT code, with the learned potential PET-MAD choosing the steps, 2 runs (189 atoms): 125 to 234 s each on 16 vCPUs (AMD EPYC, Intel Xeon).", "rev-vdW-DF2 force constants of an adsorbate by finite differences in our DFT code, 7 runs (189 atoms): 846 to 2,109 s each on 16 vCPUs (AMD EPYC, Intel Xeon)."]}